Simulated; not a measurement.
{"material": "amorphous Al₀.₉Hf₀.₁O₁.₃₃N₀.₁₅ on GaN", "family": "amorphous insulators on GaN and silicon carbide", "design": {"channel": "GaN", "host": "Al", "guest": "Hf", "share": 0.1, "nitrogen": 0.1}, "what": "one periodic stack of amorphous Al₀.₉Hf₀.₁O₁.₃₃N₀.₁₅ and GaN(0001), with two interfaces", "formula": "Al46Ga120Hf5H18N128O76", "method": "Quenched from the melt with the learned potential PET-MAD, and partly relaxed in r²SCAN with the channel's inner planes held. The barriers use this stack's line-up, HSE06 edges for the channel, and dielectric-dependent PBE0 edges for the vibrating glass. The channel is two mirrored halves, whose backs are capped with hydrogen and face each other across a gap.", "check_against_measurements": {"summary": "Barriers for holes were compared with 18 photoemission values from three groups, mostly of simple oxides on GaN. A change of insulator within one group's values was 0.63 eV off, against 1.03 eV for predicting no change, but among the metal oxides alone it was hardly better than predicting no change. Barriers for electrons failed the same check (1.6 eV off, no better than no change), and oxynitrides, the interface's own dipole and the other properties are unchecked.", "properties": {"barrier for holes": {"bar": "missed, with an error in a change of 0.63 eV, where 0.5 was allowed and predicting no change gives 1.03", "least_change_taken_as_resolved": "0.65 eV"}}, "failed": {"barrier for electrons": "an error in a change of 1.63 eV, against a bar of 0.50 and 1.60 for predicting no change"}}, "known_limit": "Against 12 measured cases on GaN and SiC, ten of this method's conduction edges were within about 0.8 eV, as often high as low. MgO's was about 3 eV too low, and that of an oxide of Al and Ti 1.5 eV too high. So a change in the barrier for electrons between insulators was no better than predicting none.", "caveats": ["By our own rule, a cell is partly crystallised if its cations' strongest Bragg peak is over half a perfect crystal's. Glassy ones have 0.15 to 0.4 of it, and some lie between.", "The hybrid's gaps of these glasses can miss those of real films by about 2 eV either way. Silica's is 9.9 eV against a measured 8.9 (Afanas'ev and Stesmans, 2000), and MgO's barriers on GaN are 2.3 eV for holes and 0.1 for electrons, against a measured 1.2 and 2.8 (Supardan and colleagues, 2019)."], "against_photoemission": "This very pair wasn't compared. In the check's Al₂O₃ on GaN, the insulator's conduction edge over the channel's valence edge is 0.13 eV above the median of 3 series of measurements (whose values span 0.8 eV), and the barrier for holes is within 0.1 eV of the median of 2 series of measurements (whose values span 0.8 eV). Nitrogen moves the valence edge, and this design may miss by another amount.", "quench_ps": 13.8, "partly_crystallised": false, "strongest_bragg_peak_of_the_cations": 0.198, "barriers_ev": {"electrons": 2.089, "holes": 1.179}, "r2scan_gap_at_one_k_point_ev": 1.854, "largest_force_left_ev_angstrom": 0.121, "structure_from_learned_potential": {"lattice_angstrom": [[9.567, 5.524, 0.0], [-9.567, 5.524, 0.0], [0.0, 0.0, 45.244]], "sites_fractional": [["Ga", 0.0001, 0.5002, 0.6191], ["Ga", 0.1629, 0.8363, 0.6257], ["Ga", 0.9899, 0.9877, 0.6178], ["Ga", 0.1529, 0.3207, 0.6228], ["Ga", 0.3282, 0.6666, 0.6207], ["Ga", 0.3278, 0.1683, 0.6192], ["Ga", 0.5001, 0.5013, 0.6185], ["Ga", 0.6626, 0.8296, 0.6189], ["Ga", 0.4915, 0.9922, 0.6213], ["Ga", 0.662, 0.3272, 0.6171], ["Ga", 0.8331, 0.6606, 0.6199], ["Ga", 0.8269, 0.1667, 0.6189], ["N", 0.1645, 0.6702, 0.607], ["N", 0.3286, 0.9998, 0.6077], ["N", 0.1572, 0.1594, 0.6059], ["N", 0.3249, 0.4936, 0.6083], ["N", 0.4956, 0.8299, 0.6057], ["N", 0.4973, 0.3332, 0.6048], ["N", 0.6683, 0.6646, 0.6049], ["N", 0.8277, 0.9991, 0.6052], ["N", 0.6577, 0.1586, 0.6051], ["N", 0.8306, 0.4943, 0.6057], ["N", 0.9988, 0.827, 0.6057], ["N", 0.9968, 0.3326, 0.6055], ["Ga", 0.1668, 0.6683, 0.5636], ["Ga", 0.3322, 0.9991, 0.5638], ["Ga", 0.1655, 0.1663, 0.5628], ["Ga", 0.3314, 0.499, 0.5637], ["Ga", 0.4995, 0.8333, 0.5628], ["Ga", 0.4995, 0.3333, 0.5621], ["Ga", 0.6675, 0.6666, 0.5623], ["Ga", 0.8325, 1.0, 0.5623], ["Ga", 0.6652, 0.1647, 0.5623], ["Ga", 0.8335, 0.4998, 0.5624], ["Ga", 0.001, 0.8323, 0.5629], ["Ga", 0.0002, 0.3334, 0.5627], ["N", 0.0, 0.5, 0.5486], ["N", 0.1667, 0.8333, 0.5486], ["N", 0.0, 0.0, 0.5486], ["N", 0.1667, 0.3333, 0.5486], ["N", 0.3333, 0.6667, 0.5486], ["N", 0.3333, 0.1667, 0.5486], ["N", 0.5, 0.5, 0.5486], ["N", 0.6667, 0.8333, 0.5486], ["N", 0.5, 0.0, 0.5486], ["N", 0.6667, 0.3333, 0.5486], ["N", 0.8333, 0.6667, 0.5486], ["N", 0.8333, 0.1667, 0.5486], ["Ga", 0.0, 0.5, 0.5053], ["Ga", 0.1667, 0.8333, 0.5053], ["Ga", 0.0, 0.0, 0.5053], ["Ga", 0.1667, 0.3333, 0.5053], ["Ga", 0.3333, 0.6667, 0.5053], ["Ga", 0.3333, 0.1667, 0.5053], ["Ga", 0.5, 0.5, 0.5053], ["Ga", 0.6667, 0.8333, 0.5053], ["Ga", 0.5, 0.0, 0.5053], ["Ga", 0.6667, 0.3333, 0.5053], ["Ga", 0.8333, 0.6667, 0.5053], ["Ga", 0.8333, 0.1667, 0.5053], ["N", 0.1667, 0.6667, 0.4912], ["N", 0.3333, 1.0, 0.4912], ["N", 0.1667, 0.1667, 0.4912], ["N", 0.3333, 0.5, 0.4912], ["N", 0.5, 0.8333, 0.4912], ["N", 0.5, 0.3333, 0.4912], ["N", 0.6667, 0.6667, 0.4912], ["N", 0.8333, 1.0, 0.4912], ["N", 0.6667, 0.1667, 0.4912], ["N", 0.8333, 0.5, 0.4912], ["N", 0.0, 0.8333, 0.4912], ["N", 1.0, 0.3333, 0.4912], ["Ga", 0.1667, 0.6667, 0.4479], ["Ga", 0.3333, 1.0, 0.4479], ["Ga", 0.1667, 0.1667, 0.4479], ["Ga", 0.3333, 0.5, 0.4479], ["Ga", 0.5, 0.8333, 0.4479], ["Ga", 0.5, 0.3333, 0.4479], ["Ga", 0.6667, 0.6667, 0.4479], ["Ga", 0.8333, 1.0, 0.4479], ["Ga", 0.6667, 0.1667, 0.4479], ["Ga", 0.8333, 0.5, 0.4479], ["Ga", 0.0, 0.8333, 0.4479], ["Ga", 1.0, 0.3333, 0.4479], ["N", 0.0, 0.5, 0.4338], ["N", 0.1667, 0.8333, 0.4338], ["N", 0.0, 0.0, 0.4338], ["N", 0.1667, 0.3333, 0.4338], ["N", 0.3333, 0.6667, 0.4338], ["N", 0.3333, 0.1667, 0.4338], ["N", 0.5, 0.5, 0.4338], ["N", 0.6667, 0.8333, 0.4338], ["N", 0.5, 0.0, 0.4338], ["N", 0.6667, 0.3333, 0.4338], ["N", 0.8333, 0.6667, 0.4338], ["N", 0.8333, 0.1667, 0.4338], ["Ga", 0.0, 0.5, 0.3905], ["Ga", 0.1667, 0.8333, 0.3905], ["Ga", 0.0, 0.0, 0.3905], ["Ga", 0.1667, 0.3333, 0.3905], ["Ga", 0.3333, 0.6667, 0.3905], ["Ga", 0.3333, 0.1667, 0.3905], ["Ga", 0.5, 0.5, 0.3905], ["Ga", 0.6667, 0.8333, 0.3905], ["Ga", 0.5, 0.0, 0.3905], ["Ga", 0.6667, 0.3333, 0.3905], ["Ga", 0.8333, 0.6667, 0.3905], ["Ga", 0.8333, 0.1667, 0.3905], ["N", 0.1667, 0.6667, 0.3764], ["N", 0.3333, 1.0, 0.3764], ["N", 0.1667, 0.1667, 0.3764], ["N", 0.3333, 0.5, 0.3764], ["N", 0.5, 0.8333, 0.3764], ["N", 0.5, 0.3333, 0.3764], ["N", 0.6667, 0.6667, 0.3764], ["N", 0.8333, 1.0, 0.3764], ["N", 0.6667, 0.1667, 0.3764], ["N", 0.8333, 0.5, 0.3764], ["N", 0.0, 0.8333, 0.3764], ["N", 1.0, 0.3333, 0.3764], ["H", 0.3333, 1.0, 0.3538], ["H", 0.1667, 0.1667, 0.3538], ["H", 0.3333, 0.5, 0.3538], ["H", 0.5, 0.8333, 0.3538], ["H", 0.6667, 0.6667, 0.3538], ["H", 0.6667, 0.1667, 0.3538], ["H", 0.8333, 0.5, 0.3538], ["H", 0.0, 0.8333, 0.3538], ["H", 1.0, 0.3333, 0.3538], ["Ga", 0.0081, 0.5039, 0.0021], ["Ga", 0.1811, 0.8393, 0.0025], ["Ga", 0.0113, 0.0045, 0.0007], ["Ga", 0.1694, 0.336, 0.0005], ["Ga", 0.3433, 0.6709, 0.0016], ["Ga", 0.3415, 0.1722, 0.0024], ["Ga", 0.5088, 0.5071, 0.9988], ["Ga", 0.6769, 0.8412, 0.0025], ["Ga", 0.5113, 0.0055, 0.9982], ["Ga", 0.6751, 0.3381, 0.996], ["Ga", 0.8416, 0.6797, 0.0014], ["Ga", 0.8359, 0.1685, 0.002], ["N", 0.1765, 0.6702, 0.0158], ["N", 0.3459, 0.0068, 0.0146], ["N", 0.1743, 0.1723, 0.0146], ["N", 0.3376, 0.5007, 0.0138], ["N", 0.5097, 0.8412, 0.015], ["N", 0.5112, 0.341, 0.0128], ["N", 0.6737, 0.6734, 0.0152], ["N", 0.8442, 0.0056, 0.0148], ["N", 0.6711, 0.1735, 0.0138], ["N", 0.8359, 0.5053, 0.0128], ["N", 0.0141, 0.8415, 0.0157], ["N", 0.0036, 0.3338, 0.0154], ["Ga", 0.1678, 0.6669, 0.0583], ["Ga", 0.3354, 0.0008, 0.0577], ["Ga", 0.1673, 0.1673, 0.0578], ["Ga", 0.3339, 0.4999, 0.0572], ["Ga", 0.5011, 0.835, 0.0578], ["Ga", 0.5029, 0.3354, 0.0567], ["Ga", 0.6672, 0.6671, 0.0579], ["Ga", 0.8349, 0.0008, 0.0579], ["Ga", 0.6663, 0.1678, 0.057], ["Ga", 0.8324, 0.4998, 0.0567], ["Ga", 0.0019, 0.8345, 0.0582], ["Ga", 0.0006, 0.3333, 0.058], ["N", 0.0, 0.5, 0.0716], ["N", 0.1667, 0.8333, 0.0716], ["N", 0.0, 0.0, 0.0716], ["N", 0.1667, 0.3333, 0.0716], ["N", 0.3333, 0.6667, 0.0716], ["N", 0.3333, 0.1667, 0.0716], ["N", 0.5, 0.5, 0.0716], ["N", 0.6667, 0.8333, 0.0716], ["N", 0.5, 0.0, 0.0716], ["N", 0.6667, 0.3333, 0.0716], ["N", 0.8333, 0.6667, 0.0716], ["N", 0.8333, 0.1667, 0.0716], ["Ga", 0.0, 0.5, 0.1148], ["Ga", 0.1667, 0.8333, 0.1148], ["Ga", 0.0, 0.0, 0.1148], ["Ga", 0.1667, 0.3333, 0.1148], ["Ga", 0.3333, 0.6667, 0.1148], ["Ga", 0.3333, 0.1667, 0.1148], ["Ga", 0.5, 0.5, 0.1148], ["Ga", 0.6667, 0.8333, 0.1148], ["Ga", 0.5, 0.0, 0.1148], ["Ga", 0.6667, 0.3333, 0.1148], ["Ga", 0.8333, 0.6667, 0.1148], ["Ga", 0.8333, 0.1667, 0.1148], ["N", 0.1667, 0.6667, 0.129], ["N", 0.3333, 1.0, 0.129], ["N", 0.1667, 0.1667, 0.129], ["N", 0.3333, 0.5, 0.129], ["N", 0.5, 0.8333, 0.129], ["N", 0.5, 0.3333, 0.129], ["N", 0.6667, 0.6667, 0.129], ["N", 0.8333, 1.0, 0.129], ["N", 0.6667, 0.1667, 0.129], ["N", 0.8333, 0.5, 0.129], ["N", 0.0, 0.8333, 0.129], ["N", 1.0, 0.3333, 0.129], ["Ga", 0.1667, 0.6667, 0.1722], ["Ga", 0.3333, 1.0, 0.1722], ["Ga", 0.1667, 0.1667, 0.1722], ["Ga", 0.3333, 0.5, 0.1722], ["Ga", 0.5, 0.8333, 0.1722], ["Ga", 0.5, 0.3333, 0.1722], ["Ga", 0.6667, 0.6667, 0.1722], ["Ga", 0.8333, 1.0, 0.1722], ["Ga", 0.6667, 0.1667, 0.1722], ["Ga", 0.8333, 0.5, 0.1722], ["Ga", 0.0, 0.8333, 0.1722], ["Ga", 1.0, 0.3333, 0.1722], ["N", 0.0, 0.5, 0.1864], ["N", 0.1667, 0.8333, 0.1864], ["N", 0.0, 0.0, 0.1864], ["N", 0.1667, 0.3333, 0.1864], ["N", 0.3333, 0.6667, 0.1864], ["N", 0.3333, 0.1667, 0.1864], ["N", 0.5, 0.5, 0.1864], ["N", 0.6667, 0.8333, 0.1864], ["N", 0.5, 0.0, 0.1864], ["N", 0.6667, 0.3333, 0.1864], ["N", 0.8333, 0.6667, 0.1864], ["N", 0.8333, 0.1667, 0.1864], ["Ga", 0.0, 0.5, 0.2296], ["Ga", 0.1667, 0.8333, 0.2296], ["Ga", 0.0, 0.0, 0.2296], ["Ga", 0.1667, 0.3333, 0.2296], ["Ga", 0.3333, 0.6667, 0.2296], ["Ga", 0.3333, 0.1667, 0.2296], ["Ga", 0.5, 0.5, 0.2296], ["Ga", 0.6667, 0.8333, 0.2296], ["Ga", 0.5, 0.0, 0.2296], ["Ga", 0.6667, 0.3333, 0.2296], ["Ga", 0.8333, 0.6667, 0.2296], ["Ga", 0.8333, 0.1667, 0.2296], ["N", 0.1667, 0.6667, 0.2438], ["N", 0.3333, 1.0, 0.2438], ["N", 0.1667, 0.1667, 0.2438], ["N", 0.3333, 0.5, 0.2438], ["N", 0.5, 0.8333, 0.2438], ["N", 0.5, 0.3333, 0.2438], ["N", 0.6667, 0.6667, 0.2438], ["N", 0.8333, 1.0, 0.2438], ["N", 0.6667, 0.1667, 0.2438], ["N", 0.8333, 0.5, 0.2438], ["N", 0.0, 0.8333, 0.2438], ["N", 1.0, 0.3333, 0.2438], ["H", 0.3333, 1.0, 0.2663], ["H", 0.1667, 0.1667, 0.2663], ["H", 0.3333, 0.5, 0.2663], ["H", 0.5, 0.8333, 0.2663], ["H", 0.6667, 0.6667, 0.2663], ["H", 0.6667, 0.1667, 0.2663], ["H", 0.8333, 0.5, 0.2663], ["H", 0.0, 0.8333, 0.2663], ["H", 1.0, 0.3333, 0.2663], ["Al", 0.3577, 0.8334, 0.9446], ["Al", 0.5151, 0.3486, 0.6716], ["O", 0.186, 0.3724, 0.8328], ["O", 0.7677, 0.3783, 0.7624], ["Hf", 0.9646, 0.1345, 0.7408], ["Al", 0.1807, 0.1714, 0.9441], ["Al", 0.3458, 0.9638, 0.7608], ["Al", 0.9872, 0.3271, 0.9483], ["O", 0.8112, 0.1574, 0.7602], ["Al", 0.6659, 0.049, 0.7845], ["Al", 0.2364, 0.2396, 0.8327], ["O", 0.3341, 0.1687, 0.9612], ["Al", 0.3308, 0.4928, 0.8607], ["Al", 0.8076, 0.7834, 0.6772], ["Hf", 0.0076, 0.6633, 0.9451], ["O", 0.9373, 0.2237, 0.8621], ["O", 0.5282, 0.5472, 0.96], ["O", 0.9372, 0.9486, 0.6579], ["O", 0.8028, 0.5176, 0.823], ["O", 0.7137, 0.602, 0.8725], ["O", 0.3052, 0.1925, 0.8035], ["Al", 0.65, 0.1497, 0.6733], ["Al", 0.3043, 0.8017, 0.8156], ["Al", 0.9801, 0.3402, 0.6769], ["Al", 0.4498, 0.7858, 0.7547], ["O", 0.4967, 0.9924, 0.6632], ["O", 0.8462, 0.7927, 0.9079], ["O", 0.5216, 0.5045, 0.6599], ["Al", 0.5354, 0.6931, 0.9459], ["O", 0.4332, 0.1292, 0.8532], ["Al", 0.7547, 0.3512, 0.803], ["O", 0.9883, 0.1365, 0.8051], ["Al", 0.4574, 0.1485, 0.814], ["N", 0.6239, 0.0099, 0.888], ["O", 0.2154, 0.1874, 0.9078], ["N", 0.1617, 0.8337, 0.6675], ["O", 0.6956, 0.8597, 0.9598], ["O", 0.0244, 0.5431, 0.8643], ["Al", 0.4756, 0.1541, 0.9435], ["O", 0.8273, 0.1722, 0.9607], ["Al", 0.7718, 0.787, 0.7363], ["O", 0.6507, 0.1853, 0.712], ["O", 0.2828, 0.7797, 0.7614], ["O", 0.0827, 0.7242, 0.9053], ["O", 0.4746, 0.301, 0.7077], ["Al", 0.5751, 0.5821, 0.7702], ["Al", 0.8675, 0.8929, 0.9393], ["O", 0.9229, 0.373, 0.8119], ["O", 0.1528, 0.1093, 0.7048], ["Al", 0.483, 0.161, 0.7214], ["O", 0.9205, 0.3377, 0.9133], ["Al", 0.7667, 0.3668, 0.9187], ["N", 0.5101, 0.6883, 0.8573], ["Hf", 0.4827, 0.6501, 0.6853], ["O", 0.1539, 0.0798, 0.8542], ["Al", 0.6896, 0.7455, 0.8818], ["O", 0.582, 0.7341, 0.7568], ["O", 0.4191, 0.4324, 0.7615], ["Al", 0.1935, 0.6794, 0.8831], ["O", 0.3542, 0.9711, 0.8018], ["O", 0.193, 0.5155, 0.7516], ["O", 0.8631, 0.0216, 0.7072], ["O", 0.5272, 0.9708, 0.7597], ["O", 0.3515, 0.9788, 0.7151], ["Al", 0.3218, 0.8184, 0.6873], ["O", 0.668, 0.7051, 0.7053], ["O", 0.205, 0.8195, 0.9616], ["O", 0.1175, 0.731, 0.8122], ["N", 0.0956, 0.2695, 0.6642], ["Al", 0.8342, 0.5452, 0.7456], ["O", 0.9233, 0.8078, 0.7117], ["N", 0.5141, 0.0062, 0.9547], ["O", 0.9971, 0.6516, 0.7622], ["Al", 0.887, 0.6721, 0.8905], ["Al", 0.5573, 0.7503, 0.8185], ["O", 0.5762, 0.7535, 0.9099], ["Hf", 0.598, 0.4773, 0.8391], ["O", 0.8864, 0.7395, 0.9626], ["Al", 0.9255, 0.0902, 0.6722], ["O", 0.1761, 0.2474, 0.7522], ["Al", 0.0002, 0.2808, 0.8234], ["N", 0.3918, 0.3594, 0.8584], ["Al", 0.1402, 0.6362, 0.7457], ["Al", 0.8034, 0.286, 0.7343], ["O", 0.207, 0.5058, 0.8851], ["Al", 0.0177, 0.3916, 0.8799], ["Al", 0.9859, 0.6278, 0.683], ["O", 0.84, 0.0243, 0.9175], ["O", 0.8369, 0.5443, 0.9187], ["Al", 0.0605, 0.8096, 0.7841], ["O", 0.3478, 0.6932, 0.6616], ["O", 0.639, 0.1581, 0.8081], ["O", 0.7405, 0.6274, 0.756], ["O", 0.4253, 0.7608, 0.7136], ["O", 0.1318, 0.299, 0.959], ["O", 0.3921, 0.7061, 0.9614], ["O", 0.4258, 0.1266, 0.9067], ["Al", 0.8753, 0.9612, 0.7979], ["O", 0.6309, 0.2942, 0.6581], ["O", 0.8324, 0.9168, 0.8602], ["Al", 0.2413, 0.2676, 0.6845], ["O", 0.7, 0.9227, 0.8057], ["O", 0.9687, 0.875, 0.8083], ["O", 0.3187, 0.7819, 0.8547], ["O", 0.6565, 0.7929, 0.6586], ["O", 0.0017, 0.4965, 0.6613], ["O", 0.4237, 0.1575, 0.7578], ["Al", 0.9751, 0.6137, 0.8348], ["Al", 0.2737, 0.4275, 0.7409], ["N", 0.011, 0.4947, 0.9613], ["O", 0.6843, 0.3022, 0.8857], ["Al", 0.553, 0.1317, 0.88], ["O", 0.9784, 0.7555, 0.8576], ["O", 0.5915, 0.6104, 0.8087], ["O", 0.6488, 0.303, 0.9525], ["O", 0.8744, 0.9374, 0.7594], ["O", 0.8515, 0.6596, 0.6612], ["O", 0.3233, 0.4421, 0.703], ["O", 0.1605, 0.9312, 0.7561], ["O", 0.5746, 0.3348, 0.8093], ["O", 0.8652, 0.5006, 0.7108], ["O", 0.4178, 0.7461, 0.7999], ["Al", 0.8145, 0.0556, 0.8793], ["Al", 0.3283, 0.2437, 0.7669], ["Hf", 0.1349, 0.9239, 0.7073], ["Al", 0.6938, 0.0241, 0.9366], ["N", 0.8203, 0.1758, 0.6614], ["Al", 0.9971, 0.918, 0.8479], ["Al", 0.4801, 0.8151, 0.8819], ["O", 0.1408, 0.6937, 0.7094], ["O", 0.026, 0.0168, 0.9589], ["Al", 0.3227, 0.1759, 0.8805], ["O", 0.3422, 0.7783, 0.9082], ["O", 0.3406, 0.2317, 0.658], ["O", 0.957, 0.3035, 0.7161]]}, "structure_after_r2scan": {"lattice_angstrom": [[9.567, 5.524, 0.0], [-9.567, 5.524, 0.0], [0.0, 0.0, 45.244]], "sites_fractional": [["Ga", 0.9981, 0.4991, 0.6192], ["Ga", 0.1607, 0.8347, 0.6258], ["Ga", 0.9875, 0.9868, 0.6182], ["Ga", 0.1506, 0.3191, 0.6231], ["Ga", 0.3264, 0.6661, 0.6205], ["Ga", 0.3265, 0.1682, 0.6187], ["Ga", 0.4982, 0.5009, 0.6187], ["Ga", 0.6602, 0.829, 0.6189], ["Ga", 0.4902, 0.9926, 0.6211], ["Ga", 0.6606, 0.327, 0.617], ["Ga", 0.8305, 0.6599, 0.62], ["Ga", 0.8252, 0.1658, 0.6193], ["N", 0.1623, 0.6688, 0.6069], ["N", 0.3266, 0.999, 0.6075], ["N", 0.1549, 0.1582, 0.6059], ["N", 0.3232, 0.4931, 0.6083], ["N", 0.4937, 0.8296, 0.6055], ["N", 0.4965, 0.3334, 0.6045], ["N", 0.6665, 0.664, 0.6049], ["N", 0.8258, 0.9983, 0.6052], ["N", 0.657, 0.1591, 0.6049], ["N", 0.8293, 0.4944, 0.6058], ["N", 0.9964, 0.8262, 0.6059], ["N", 0.9952, 0.3319, 0.6056], ["Ga", 0.1664, 0.6682, 0.5637], ["Ga", 0.3319, 0.999, 0.5639], ["Ga", 0.165, 0.1661, 0.5629], ["Ga", 0.331, 0.4988, 0.5639], ["Ga", 0.4993, 0.8333, 0.5628], ["Ga", 0.4995, 0.3335, 0.562], ["Ga", 0.6674, 0.6666, 0.5624], ["Ga", 0.8323, 1.0, 0.5625], ["Ga", 0.6652, 0.1648, 0.5623], ["Ga", 0.8334, 0.4999, 0.5625], ["Ga", 0.0007, 0.8323, 0.5631], ["Ga", 0.0, 0.3334, 0.5629], ["N", 0.0, 0.5, 0.5486], ["N", 0.1667, 0.8333, 0.5486], ["N", 0.0, 0.0, 0.5486], ["N", 0.1667, 0.3333, 0.5486], ["N", 0.3333, 0.6667, 0.5486], ["N", 0.3333, 0.1667, 0.5486], ["N", 0.5, 0.5, 0.5486], ["N", 0.6667, 0.8333, 0.5486], ["N", 0.5, 0.0, 0.5486], ["N", 0.6667, 0.3333, 0.5486], ["N", 0.8333, 0.6667, 0.5486], ["N", 0.8333, 0.1667, 0.5486], ["Ga", 0.0, 0.5, 0.5053], ["Ga", 0.1667, 0.8333, 0.5053], ["Ga", 0.0, 0.0, 0.5053], ["Ga", 0.1667, 0.3333, 0.5053], ["Ga", 0.3333, 0.6667, 0.5053], ["Ga", 0.3333, 0.1667, 0.5053], ["Ga", 0.5, 0.5, 0.5053], ["Ga", 0.6667, 0.8333, 0.5053], ["Ga", 0.5, 0.0, 0.5053], ["Ga", 0.6667, 0.3333, 0.5053], ["Ga", 0.8333, 0.6667, 0.5053], ["Ga", 0.8333, 0.1667, 0.5053], ["N", 0.1667, 0.6667, 0.4912], ["N", 0.3333, 1.0, 0.4912], ["N", 0.1667, 0.1667, 0.4912], ["N", 0.3333, 0.5, 0.4912], ["N", 0.5, 0.8333, 0.4912], ["N", 0.5, 0.3333, 0.4912], ["N", 0.6667, 0.6667, 0.4912], ["N", 0.8333, 1.0, 0.4912], ["N", 0.6667, 0.1667, 0.4912], ["N", 0.8333, 0.5, 0.4912], ["N", 0.0, 0.8333, 0.4912], ["N", 1.0, 0.3333, 0.4912], ["Ga", 0.1667, 0.6667, 0.4479], ["Ga", 0.3333, 1.0, 0.4479], ["Ga", 0.1667, 0.1667, 0.4479], ["Ga", 0.3333, 0.5, 0.4479], ["Ga", 0.5, 0.8333, 0.4479], ["Ga", 0.5, 0.3333, 0.4479], ["Ga", 0.6667, 0.6667, 0.4479], ["Ga", 0.8333, 1.0, 0.4479], ["Ga", 0.6667, 0.1667, 0.4479], ["Ga", 0.8333, 0.5, 0.4479], ["Ga", 0.0, 0.8333, 0.4479], ["Ga", 1.0, 0.3333, 0.4479], ["N", 0.0, 0.5, 0.4338], ["N", 0.1667, 0.8333, 0.4338], ["N", 0.0, 0.0, 0.4338], ["N", 0.1667, 0.3333, 0.4338], ["N", 0.3333, 0.6667, 0.4338], ["N", 0.3333, 0.1667, 0.4338], ["N", 0.5, 0.5, 0.4338], ["N", 0.6667, 0.8333, 0.4338], ["N", 0.5, 0.0, 0.4338], ["N", 0.6667, 0.3333, 0.4338], ["N", 0.8333, 0.6667, 0.4338], ["N", 0.8333, 0.1667, 0.4338], ["Ga", 0.0, 0.5, 0.3905], ["Ga", 0.1667, 0.8333, 0.3905], ["Ga", 0.0, 0.0, 0.3905], ["Ga", 0.1667, 0.3333, 0.3905], ["Ga", 0.3333, 0.6667, 0.3905], ["Ga", 0.3333, 0.1667, 0.3905], ["Ga", 0.5, 0.5, 0.3905], ["Ga", 0.6667, 0.8333, 0.3905], ["Ga", 0.5, 0.0, 0.3905], ["Ga", 0.6667, 0.3333, 0.3905], ["Ga", 0.8333, 0.6667, 0.3905], ["Ga", 0.8333, 0.1667, 0.3905], ["N", 0.1667, 0.6667, 0.3764], ["N", 0.3333, 1.0, 0.3764], ["N", 0.1667, 0.1667, 0.3764], ["N", 0.3333, 0.5, 0.3764], ["N", 0.5, 0.8333, 0.3764], ["N", 0.5, 0.3333, 0.3764], ["N", 0.6667, 0.6667, 0.3764], ["N", 0.8333, 1.0, 0.3764], ["N", 0.6667, 0.1667, 0.3764], ["N", 0.8333, 0.5, 0.3764], ["N", 0.0, 0.8333, 0.3764], ["N", 1.0, 0.3333, 0.3764], ["H", 0.3333, 1.0, 0.3538], ["H", 0.1667, 0.1667, 0.3538], ["H", 0.3333, 0.5, 0.3538], ["H", 0.5, 0.8333, 0.3538], ["H", 0.6667, 0.6667, 0.3538], ["H", 0.6667, 0.1667, 0.3538], ["H", 0.8333, 0.5, 0.3538], ["H", 0.0, 0.8333, 0.3538], ["H", 1.0, 0.3333, 0.3538], ["Ga", 0.0058, 0.5022, 0.0013], ["Ga", 0.1785, 0.837, 0.0019], ["Ga", 0.008, 0.0018, 0.0001], ["Ga", 0.167, 0.334, 0.0001], ["Ga", 0.341, 0.669, 0.0012], ["Ga", 0.3387, 0.1703, 0.002], ["Ga", 0.5065, 0.5051, 0.9984], ["Ga", 0.6746, 0.8394, 0.0018], ["Ga", 0.5088, 0.0033, 0.9977], ["Ga", 0.6723, 0.3359, 0.9957], ["Ga", 0.8388, 0.6776, 0.0009], ["Ga", 0.8334, 0.1665, 0.0015], ["N", 0.1748, 0.6685, 0.0156], ["N", 0.3434, 0.0048, 0.0143], ["N", 0.1713, 0.1699, 0.0144], ["N", 0.3354, 0.4989, 0.0136], ["N", 0.5079, 0.8393, 0.0148], ["N", 0.5086, 0.339, 0.0127], ["N", 0.6715, 0.6721, 0.0149], ["N", 0.8419, 0.0037, 0.0145], ["N", 0.669, 0.1715, 0.0136], ["N", 0.8336, 0.5038, 0.0128], ["N", 0.012, 0.8397, 0.0152], ["N", 0.0015, 0.3322, 0.0151], ["Ga", 0.1677, 0.6667, 0.058], ["Ga", 0.3352, 0.0004, 0.0574], ["Ga", 0.1668, 0.1671, 0.0575], ["Ga", 0.3335, 0.4996, 0.057], ["Ga", 0.501, 0.8349, 0.0576], ["Ga", 0.5026, 0.3351, 0.0565], ["Ga", 0.667, 0.6671, 0.0576], ["Ga", 0.8346, 0.0005, 0.0577], ["Ga", 0.666, 0.1675, 0.0568], ["Ga", 0.8321, 0.4997, 0.0566], ["Ga", 0.0017, 0.8343, 0.0579], ["Ga", 0.0004, 0.3331, 0.0578], ["N", 0.0, 0.5, 0.0716], ["N", 0.1667, 0.8333, 0.0716], ["N", 0.0, 0.0, 0.0716], ["N", 0.1667, 0.3333, 0.0716], ["N", 0.3333, 0.6667, 0.0716], ["N", 0.3333, 0.1667, 0.0716], ["N", 0.5, 0.5, 0.0716], ["N", 0.6667, 0.8333, 0.0716], ["N", 0.5, 0.0, 0.0716], ["N", 0.6667, 0.3333, 0.0716], ["N", 0.8333, 0.6667, 0.0716], ["N", 0.8333, 0.1667, 0.0716], ["Ga", 0.0, 0.5, 0.1148], ["Ga", 0.1667, 0.8333, 0.1148], ["Ga", 0.0, 0.0, 0.1148], ["Ga", 0.1667, 0.3333, 0.1148], ["Ga", 0.3333, 0.6667, 0.1148], ["Ga", 0.3333, 0.1667, 0.1148], ["Ga", 0.5, 0.5, 0.1148], ["Ga", 0.6667, 0.8333, 0.1148], ["Ga", 0.5, 0.0, 0.1148], ["Ga", 0.6667, 0.3333, 0.1148], ["Ga", 0.8333, 0.6667, 0.1148], ["Ga", 0.8333, 0.1667, 0.1148], ["N", 0.1667, 0.6667, 0.129], ["N", 0.3333, 1.0, 0.129], ["N", 0.1667, 0.1667, 0.129], ["N", 0.3333, 0.5, 0.129], ["N", 0.5, 0.8333, 0.129], ["N", 0.5, 0.3333, 0.129], ["N", 0.6667, 0.6667, 0.129], ["N", 0.8333, 1.0, 0.129], ["N", 0.6667, 0.1667, 0.129], ["N", 0.8333, 0.5, 0.129], ["N", 0.0, 0.8333, 0.129], ["N", 1.0, 0.3333, 0.129], ["Ga", 0.1667, 0.6667, 0.1722], ["Ga", 0.3333, 1.0, 0.1722], ["Ga", 0.1667, 0.1667, 0.1722], ["Ga", 0.3333, 0.5, 0.1722], ["Ga", 0.5, 0.8333, 0.1722], ["Ga", 0.5, 0.3333, 0.1722], ["Ga", 0.6667, 0.6667, 0.1722], ["Ga", 0.8333, 1.0, 0.1722], ["Ga", 0.6667, 0.1667, 0.1722], ["Ga", 0.8333, 0.5, 0.1722], ["Ga", 0.0, 0.8333, 0.1722], ["Ga", 1.0, 0.3333, 0.1722], ["N", 0.0, 0.5, 0.1864], ["N", 0.1667, 0.8333, 0.1864], ["N", 0.0, 0.0, 0.1864], ["N", 0.1667, 0.3333, 0.1864], ["N", 0.3333, 0.6667, 0.1864], ["N", 0.3333, 0.1667, 0.1864], ["N", 0.5, 0.5, 0.1864], ["N", 0.6667, 0.8333, 0.1864], ["N", 0.5, 0.0, 0.1864], ["N", 0.6667, 0.3333, 0.1864], ["N", 0.8333, 0.6667, 0.1864], ["N", 0.8333, 0.1667, 0.1864], ["Ga", 0.0, 0.5, 0.2296], ["Ga", 0.1667, 0.8333, 0.2296], ["Ga", 0.0, 0.0, 0.2296], ["Ga", 0.1667, 0.3333, 0.2296], ["Ga", 0.3333, 0.6667, 0.2296], ["Ga", 0.3333, 0.1667, 0.2296], ["Ga", 0.5, 0.5, 0.2296], ["Ga", 0.6667, 0.8333, 0.2296], ["Ga", 0.5, 0.0, 0.2296], ["Ga", 0.6667, 0.3333, 0.2296], ["Ga", 0.8333, 0.6667, 0.2296], ["Ga", 0.8333, 0.1667, 0.2296], ["N", 0.1667, 0.6667, 0.2438], ["N", 0.3333, 1.0, 0.2438], ["N", 0.1667, 0.1667, 0.2438], ["N", 0.3333, 0.5, 0.2438], ["N", 0.5, 0.8333, 0.2438], ["N", 0.5, 0.3333, 0.2438], ["N", 0.6667, 0.6667, 0.2438], ["N", 0.8333, 1.0, 0.2438], ["N", 0.6667, 0.1667, 0.2438], ["N", 0.8333, 0.5, 0.2438], ["N", 0.0, 0.8333, 0.2438], ["N", 1.0, 0.3333, 0.2438], ["H", 0.3333, 1.0, 0.2663], ["H", 0.1667, 0.1667, 0.2663], ["H", 0.3333, 0.5, 0.2663], ["H", 0.5, 0.8333, 0.2663], ["H", 0.6667, 0.6667, 0.2663], ["H", 0.6667, 0.1667, 0.2663], ["H", 0.8333, 0.5, 0.2663], ["H", 0.0, 0.8333, 0.2663], ["H", 1.0, 0.3333, 0.2663], ["Al", 0.3522, 0.8287, 0.944], ["Al", 0.5131, 0.3495, 0.6715], ["O", 0.1735, 0.367, 0.832], ["O", 0.7549, 0.3787, 0.7627], ["Hf", 0.9487, 0.1367, 0.7434], ["Al", 0.1758, 0.1681, 0.9438], ["Al", 0.335, 0.9596, 0.7609], ["Al", 0.9825, 0.3234, 0.9479], ["O", 0.7929, 0.1608, 0.7598], ["Al", 0.6533, 0.0479, 0.7844], ["Al", 0.2267, 0.2361, 0.833], ["O", 0.3292, 0.1658, 0.9609], ["Al", 0.3228, 0.4891, 0.8606], ["Al", 0.8009, 0.7809, 0.6775], ["Hf", 0.0006, 0.6607, 0.9443], ["O", 0.9255, 0.2195, 0.8608], ["O", 0.5235, 0.5429, 0.9596], ["O", 0.9301, 0.9462, 0.6581], ["O", 0.7867, 0.5139, 0.8228], ["O", 0.7029, 0.5956, 0.8726], ["O", 0.2902, 0.1865, 0.8032], ["Al", 0.6466, 0.1499, 0.6733], ["Al", 0.2919, 0.7962, 0.8156], ["Al", 0.976, 0.3382, 0.6773], ["Al", 0.4374, 0.7818, 0.7549], ["O", 0.4951, 0.9957, 0.6622], ["O", 0.8421, 0.79, 0.9068], ["O", 0.5194, 0.5058, 0.66], ["Al", 0.5313, 0.6891, 0.9454], ["O", 0.4233, 0.1254, 0.8533], ["Al", 0.7382, 0.3495, 0.8027], ["O", 0.9646, 0.1393, 0.8014], ["Al", 0.4439, 0.1449, 0.8141], ["N", 0.6139, 0.0025, 0.8867], ["O", 0.2084, 0.1818, 0.9076], ["N", 0.1536, 0.8247, 0.6675], ["O", 0.6915, 0.857, 0.9592], ["O", 0.0143, 0.5361, 0.8651], ["Al", 0.4705, 0.1509, 0.943], ["O", 0.8232, 0.1678, 0.9603], ["Al", 0.7626, 0.786, 0.7367], ["O", 0.6407, 0.1847, 0.7116], ["O", 0.2708, 0.7755, 0.7609], ["O", 0.0773, 0.7242, 0.905], ["O", 0.4659, 0.2978, 0.7071], ["Al", 0.5615, 0.5775, 0.7697], ["Al", 0.8625, 0.8913, 0.938], ["O", 0.9193, 0.3903, 0.8135], ["O", 0.1584, 0.1041, 0.7026], ["Al", 0.4713, 0.1557, 0.7208], ["O", 0.914, 0.3311, 0.9131], ["Al", 0.7613, 0.3622, 0.9185], ["N", 0.5001, 0.6814, 0.8569], ["Hf", 0.4762, 0.6487, 0.6857], ["O", 0.142, 0.0745, 0.8538], ["Al", 0.6818, 0.741, 0.881], ["O", 0.5667, 0.7282, 0.7563], ["O", 0.4061, 0.4262, 0.7612], ["Al", 0.1837, 0.6752, 0.8828], ["O", 0.342, 0.9667, 0.802], ["O", 0.1794, 0.5086, 0.752], ["O", 0.8646, 0.0257, 0.7085], ["O", 0.5145, 0.9667, 0.7599], ["O", 0.3422, 0.9724, 0.715], ["Al", 0.3066, 0.8058, 0.6882], ["O", 0.6612, 0.7071, 0.7054], ["O", 0.1997, 0.8147, 0.9613], ["O", 0.1055, 0.7201, 0.8116], ["N", 0.0924, 0.2679, 0.6645], ["Al", 0.8229, 0.5448, 0.7458], ["O", 0.9138, 0.8035, 0.7119], ["N", 0.5096, 0.0027, 0.9541], ["O", 0.9858, 0.6492, 0.7621], ["Al", 0.8795, 0.6661, 0.8892], ["Al", 0.544, 0.7458, 0.8182], ["O", 0.5701, 0.7483, 0.9095], ["Hf", 0.5868, 0.4767, 0.8386], ["O", 0.8801, 0.7362, 0.9621], ["Al", 0.9234, 0.0895, 0.6733], ["O", 0.1641, 0.2416, 0.7506], ["Al", 0.9889, 0.283, 0.8224], ["N", 0.3806, 0.3543, 0.8583], ["Al", 0.1278, 0.6303, 0.7462], ["Al", 0.7939, 0.294, 0.7331], ["O", 0.1988, 0.4998, 0.8849], ["Al", 0.0111, 0.3853, 0.8798], ["Al", 0.9769, 0.622, 0.6833], ["O", 0.8328, 0.0207, 0.9163], ["O", 0.8322, 0.5396, 0.9179], ["Al", 0.0508, 0.8062, 0.7846], ["O", 0.3422, 0.6908, 0.6613], ["O", 0.6298, 0.1582, 0.8085], ["O", 0.7276, 0.6248, 0.7557], ["O", 0.4131, 0.7555, 0.7137], ["O", 0.128, 0.2962, 0.9587], ["O", 0.3885, 0.7029, 0.961], ["O", 0.418, 0.1209, 0.9066], ["Al", 0.861, 0.9578, 0.7985], ["O", 0.6295, 0.2961, 0.6579], ["O", 0.822, 0.911, 0.859], ["Al", 0.2404, 0.2663, 0.6845], ["O", 0.685, 0.9193, 0.8056], ["O", 0.9606, 0.8763, 0.808], ["O", 0.3082, 0.7761, 0.8545], ["O", 0.6506, 0.7908, 0.6584], ["O", 0.9945, 0.4927, 0.6613], ["O", 0.4112, 0.1527, 0.7573], ["Al", 0.9628, 0.5858, 0.8324], ["Al", 0.2627, 0.4238, 0.7406], ["N", 0.0042, 0.4912, 0.9606], ["O", 0.6771, 0.2941, 0.886], ["Al", 0.544, 0.1253, 0.8796], ["O", 0.9684, 0.7453, 0.8562], ["O", 0.5792, 0.6074, 0.808], ["O", 0.6434, 0.2995, 0.9524], ["O", 0.8576, 0.9342, 0.76], ["O", 0.8452, 0.6563, 0.6615], ["O", 0.3175, 0.4414, 0.703], ["O", 0.1499, 0.9269, 0.7563], ["O", 0.5583, 0.3309, 0.8089], ["O", 0.8531, 0.4916, 0.7116], ["O", 0.404, 0.7402, 0.7998], ["Al", 0.8033, 0.0501, 0.878], ["Al", 0.3148, 0.2378, 0.7666], ["Hf", 0.1269, 0.9182, 0.7077], ["Al", 0.6885, 0.0203, 0.936], ["N", 0.8172, 0.1742, 0.6616], ["Al", 0.9885, 0.9089, 0.8479], ["Al", 0.4705, 0.8085, 0.8814], ["O", 0.1283, 0.685, 0.7097], ["O", 0.0201, 0.0141, 0.9582], ["Al", 0.3159, 0.1723, 0.8802], ["O", 0.334, 0.7707, 0.908], ["O", 0.3406, 0.2374, 0.6568], ["O", 0.9478, 0.3033, 0.7164]]}, "definitions": "The barrier for holes is the channel's valence edge less the insulator's, and that for electrons is the insulator's conduction edge less the channel's. By our own rule, the glass's valence edge passes over one filled level for every 20 anions, which in oxides usually puts it 0.2 to 0.7 eV under the highest, and with nitrogen can put it further. Its conduction edge passes over up to as many empty levels that are spread over fewer than ten atoms.", "run_times": ["r²SCAN and HSE06 on the channel's crystal (4 atoms): 11 s on 16 vCPUs (Intel Xeon).", "melt, quench and vibrations of the glass with PET-MAD, 6 runs (124 atoms): 1,663 to 3,257 s each on 4 vCPUs (AMD EPYC, Intel Xeon).", "r²SCAN relaxation of the glass in the DFT code, 6 runs (124 atoms): 115 to 425 s each on 16 vCPUs (AMD EPYC, Intel Xeon).", "levels of the glass in the DFT code, once with HSE06 and twice with dielectric-dependent PBE0, 6 runs (124 atoms): 215 to 1,347 s each on 16 vCPUs (AMD EPYC, Intel Xeon).", "melt and quench of the insulator on the channel with PET-MAD, 10 runs (303 atoms): 1,576 to 2,410 s each on 16 vCPUs (AMD EPYC).", "r²SCAN relaxation of the stack in the DFT code, 10 runs (393 atoms): 357 to 1,080 s each on 16 vCPUs (AMD EPYC, Intel Xeon)."]}